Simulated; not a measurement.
{"formula": "CdSiAsP", "space_group": "Cc", "property": "point defect", "of": {"defect": "O on P's site"}, "method": {"name": "HSE06 supercell at one k-point, with the atoms held where r²SCAN left them after a search in PBEsol, and corrected for its size", "program": "VASP 6.6.1, with our DFT code for the band gap and the permittivities, and pydefect 0.10.1 for the correction"}, "notes": ["Charges from +1 to −1 were calculated, in a supercell of 48 atoms whose images lie 10.6 Å apart. There, at one mean-value k-point, away from Γ, VASP relaxed eleven defect structures with PBEsol, and then, with r²SCAN, the best at each charge that the defect held. A relaxation stops, often at its first step in the second functional, once it is predicted to gain under 4 meV more in the first or 8 meV in the second, and that gain is counted. One that runs out of steps may have up to 50 meV left. The size correction (after Kumagai and Oba) uses a static permittivity of 12.5 to 13.2 by axis.", "Only the nearest neighbours are listed, so longer bonds may be left out.", "The remaining notes are on the crystal's structure and ground state.", "The gap in r²SCAN is typically 20 to 30% too narrow, by our tests."], "values": {"host_band_gap_eV": 1.82, "stable_charges": [1, -1], "transition_levels": [{"charges": "+1/-1", "above_valence_band_eV": 1.32, "below_conduction_band_eV": 0.5}]}, "structure": {"cell": {"a": 8.217, "b": 8.213, "c": 6.694, "beta": 127.05}, "sites": [["Cd", "4a", 0, 0.1332, 0], ["Si", "4a", 0.0128, 0.38, 0.5], ["As", "4a", 0.1545, 0.1443, 0.7493], ["P", "4a", 0.1121, 0.3991, 0.251]], "relaxed_in": "r²SCAN", "starting_structure": "a calculated one from the Open Quantum Materials Database"}, "ground_state": {"method": "r²SCAN", "program": "our DFT code", "energy_above_hull_meV_per_atom": 3, "magnetic_order": "none"}, "notes_on_the_results": {"notes": ["VASP then ran HSE06 on three of the defect's structures and on the perfect cell, with the atoms held. Those are the states that were stable in r²SCAN or might become so, and the hybrid hasn't tested any other charge. The valence-band top is the perfect cell's highest level, moved by r²SCAN's step from its k-point to the true top, and the gap of 1.8 eV is HSE06's by our DFT code.", "As the Fermi level rises through the gap, the defect's charge goes from +1 to −1. (+1/−1) lies 1.32 eV above the valence-band top and 0.50 eV below the conduction-band bottom. It takes more than one electron at once (negative U), and there the charge 0 lies 0.26 eV higher.", "Counting from the valence-band top, the study from r²SCAN's energies, in the same gap, has (+1/−1) at 1.20 eV.", "At a charge of +1, it has 2 Si at 1.71 Å, where P had 2 Si at 2.26 Å and 2 Cd at 2.57 Å (of which 2 Cd are now 3.46 to 3.50 Å away), and lies 0.7 Å off the site. At a charge of −1, it has 1 Si at 1.62 Å and 2 Cd at 2.33 to 2.37 Å, where P had 2 Si at 2.26 Å and 2 Cd at 2.57 Å (of which 1 Si is now 3.10 Å away), and lies 0.9 Å off the site, and one Cd atom has moved 1.0 Å towards the defect's site."], "on_the_method": {"known_error": "Twenty donors' levels were 0.13 eV from measured ones on average, but the eight deeper than 0.1 eV were 0.3 off and the worst 1.2."}}, "run_times": {"this_property": ["Our DFT code, r²SCAN single point (8 atoms, 60 k-points): 10 s on 4 vCPUs (AMD EPYC).", "Our DFT code, HSE06 single point with band energies (8 atoms, 80 k-points, bands at 4 k-points): 86 s on 16 vCPUs (AMD EPYC).", "Our DFT code, r²SCAN single point with band energies (8 atoms, 5×5×5 k-mesh, bands at 4 k-points): 13 s on 4 vCPUs (AMD EPYC).", "Our DFT code, r²SCAN DFPT Γ-point phonons, permittivity and Born charges with their ground state (8 atoms, 128 k-points, further k-points of its own for the field's response): 90 s on 16 vCPUs (AMD EPYC).", "pydefect, finite-size charge corrections, 12 runs: 2 s each on 4 vCPUs, summing to 24 s.", "Its runs, timed or not, include those on the perfect crystal, and the semilocal search for the defect's structures."]}}